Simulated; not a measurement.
{"formula": "PrAuSb2", "space_group": "P4/nmm", "property": "Seebeck coefficient against doping and temperature", "of": {"carriers": "electrons"}, "method": {"name": "Boltzmann equation at a constant relaxation time, on HSE06's bands without spin–orbit coupling, as our own script fitted them to its levels and r²SCAN's", "program": "Our DFT code and BoltzTraP2 26.3.1", "known_error": "In our tests on five undoped semimetals at 300 K, it had the wrong sign in two, and missed the measured coefficients by 8 to 79 μV/K, while it gave another, Fe₂VAl, a false gap of about 1 eV. In later tests with our DFT code on ScAs and WSi₂, whose bands overlap by over 1 eV, it had the right signs, and missed their small coefficients by up to 7 μV/K. Our only test on a doped crystal whose bands overlap by over 0.1 eV in r²SCAN was Cu₃SbSe₄, which is really a semiconductor, and there it missed measured coefficients by up to 370 μV/K. Those tests were with spin–orbit coupling."}, "notes": ["Each mass is that of one parabolic band with as many electrons and the same conductivity or Seebeck coefficient. Those are of the electrons alone, and count the undoped crystal's own among them.", "The values without an axis are for grains of all orientations side by side.", "While one sign of carrier conducts, the coefficient depends on how the relaxation time changes with energy, and not on its length. The second set of values has scattering in proportion to the density of states, which in doped crystals missed measurements by more, nearly always falling short, and sometimes had the wrong sign. Among undoped semimetals it had the measured sign in CoSi, NbP, NbAs, TaAs and ScAs, but on r²SCAN's bands not in Fe₂VAl.", "Doping only moves the Fermi level in the static crystal's bands, which is crude at 10²¹ per cm³. Phonon drag and polarons are left out, and whether the crystal can be so doped or so heated isn't calculated.", "The remaining notes are on the crystal's structure and ground state.", "Pr is calculated as trivalent, with its 4f electrons held in the core, so their moment and levels are left out. Its PAW file is pslibrary's, regenerated with an added f projector that was set by agreement with VASP.", "The ground state's values with spin–orbit coupling are our DFT code's without it, plus the changes that VASP finds in r²SCAN, since our DFT code can't add it with our PAW files that hold 4f electrons in the core."], "caution": "Some of these results are doubtful; see the notes after them.", "values": {"seebeck_coefficient_microvolt_per_K": null}, "structure": {"origin_choice": 2, "cell": {"a": 4.403, "c": 10.494}, "sites": [["Pr", "2c", 0.25, 0.25, 0.2564], ["Au", "2a", 0.75, 0.25, 0], ["Sb", "2b", 0.75, 0.25, 0.5], ["Sb", "2c", 0.25, 0.25, 0.8286]], "relaxed_in": "r²SCAN+rVV10", "starting_structure": "a calculated one from the Materials Project"}, "ground_state": {"method": "r²SCAN+rVV10", "program": "our DFT code", "energy_above_hull_meV_per_atom": 31, "magnetic_order_without_4f_moments": "none"}, "notes_on_the_results": {"notes": ["The fit to HSE06's levels misses by more than our check allows. The interpolation misses further points by about 21 meV, which is more than our check allows. So the figures are only a guide, and aren't counted as this crystal's values.", "The bands are r²SCAN's, corrected by a fit to HSE06's own levels at 97 k-points. Near the edges the fit misses a point that is left out of it by about 41 meV, on average.", "The bands have an overlap of 1.53 eV, against an overlap of 1.37 eV in r²SCAN. A narrow gap or an overlap can change much with the method, and these results with it. The 4f electrons of Pr are held in the core. That leaves out their moments, which would scatter the carriers, and their levels, which may lie in the gap and trap them.", "Within 0.3 eV of their bottom, the conduction bands have minima at a point near k = (0.46, 0, 0) (4 valleys), at a point near k = (0.39, 0.07, 0) (8 valleys, 0.07 eV higher) and at a point near k = (0.24, 0.15, 0.5) (8 valleys, 0.27 eV higher). Here k is in the reciprocal axes of the conventional cell. Valleys with a barrier of under 15 meV between them count as one.", "These bands leave out spin–orbit coupling, which our DFT code can't give with the PAW files that we made to hold 4f in the core. It would change the coefficient wherever it splits or moves a band's edge. In VASP's r²SCAN, the bands have an overlap of 1.18 eV with it, and an overlap of 1.07 eV without.", "BoltzTraP2 interpolated the bands from 659 k-points that symmetry leaves distinct, and misses further points in and around the overlap by about 21 meV.", "If the real crystal has a gap, even HSE06 may leave it too narrow or closed, since the structure was relaxed without one, which can move the bonds that set it.", "The undoped crystal's own electrons and holes change the coefficient by 10 μV/K or more up to 10²¹ per cm³ at 300 K, up to 10²¹ at 600 K and up to 10²¹ at 900 K, and the second set's often at heavier doping and lower temperature too. Those values hang on the overlap, and on giving electrons and holes the same relaxation time.", "The undoped values hang on the overlap, and the coefficient above all on the assumption that electrons and holes have the same relaxation time.", "The highest power factor is sought among the dopings of 10¹⁷ to 10²¹ per cm³ that give the coefficient the carriers' own sign, and leave the Fermi level within 0.5 eV of the overlap. At 600 and 900 K it is still rising at one of those limits. At 300, 600 and 900 K its coefficient is under 100 μV/K in size, so the carriers' own conduction of heat would leave a poor thermoelectric."]}, "run_times": {"this_property": ["Our DFT code, r²SCAN single point, 2 runs (8 atoms): 8 s (75 k-points) and 19 s (432 k-points) on 4 vCPUs (Intel Xeon).", "Our DFT code, r²SCAN single point with band energies, 6 runs (8 atoms, 256 k-points): from 6 s (bands at 139 k-points) to 16 s (bands at 135 k-points) on 16 vCPUs, summing to 52 s.", "Our DFT code, r²SCAN single point with band energies, 5 runs (8 atoms, 256 k-points): from 14 s (bands at 6 k-points) to 23 s (bands at 42 k-points) on 4 vCPUs (Intel Xeon), summing to 94 s.", "Gaussian-process model of a hybrid's correction to the bands, 5 runs: 1 to 2 s each on 4 vCPUs (Intel Xeon), summing to 6 s.", "Our DFT code, HSE06 single point with band energies, 4 runs (8 atoms, 36 k-points, light settings): from 96 s to 4.1 min (both of those: bands at 20 k-points) on 16 vCPUs, summing to 11 min.", "BoltzTraP2, band interpolation and Boltzmann transport (8 atoms, 11 bands, 659 irreducible k-points): 14 s on 4 vCPUs (Intel Xeon).", "BoltzTraP2, band interpolation and search for valleys (8 atoms, 11 bands, 659 irreducible k-points): 11 s on 4 vCPUs (Intel Xeon).", "Together these used 3.3 vCPU-hours."]}}